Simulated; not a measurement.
{"formula": "Sr6Au5P", "space_group": "Immm", "property": "optical response and colour of a metal", "method": {"name": "r²SCAN", "program": "dft", "known_error": "In our tests on 21 metals, its reflectance near 633 nm missed the measured one by 4 percentage points in the median, but by 19 to 28 in copper, TiN and AuAl₂, and in an earlier test by 38 in VN."}, "notes": ["The spectrum is that of independent particles, without local fields or spin–orbit coupling. The free electrons' damping isn't calculated, but taken as 0.1 eV. The transitions between bands are smeared by 0.1 eV, and their lifetimes, which would smooth peaks and dips, are left out.", "A reflectance is a flat surface's at normal incidence, and the colour is that of its mirror reflection in daylight. They and ε are means over polarisations. The film is free-standing and has that mean ε, and the sunlight is AM1.5G. The sphere is far smaller than the wavelength, and a value for a range is a mean over photon energy. The dip is the lowest clear local minimum from 390 to 750 nm, and its place is only rough.", "r²SCAN puts the filled d bands of Au too high, so any transitions from them begin too low, in a true metal by some tenths of an eV.", "The lowest plasmon is taken as the first energy at which ε₁ rises through zero with an ε₂ under 2, or under 5 if that zero is sharp. The strongest peak of energy loss can lie far higher. Over 8 eV ε₁ often grazes zero, so the plasmon can be many eV wide, and another zero could have counted. Its energy hasn't been tested against measurement."], "values": {"unscreened_plasma_energy_of_free_electrons_eV": 3.18, "least_unscreened_plasma_energy_over_polarisations_eV": 2.56, "polarisation_of_plasmon_and_onset": "along b", "lowest_plasmon_eV": 9.76, "interband_onset_eV": null, "reflectance_percent": {"450 nm": 32, "550 nm": 42, "633 nm": 50, "650 nm": 51}, "permittivity_at_633_nm": {"ε1": -3.0, "ε2": 10}, "dip_in_reflectance": {"wavelength_nm": 430, "reflectance_percent": 28}, "interband_ε2": {"0.5 eV": 60, "0.75 eV": 28, "1 eV": 15, "1.25 eV": 11, "1.5 eV": 9.2, "2 eV": 9.4, "3 eV": 6.5, "5 eV": 5.2}, "plasmonic_quality_−ε1/ε2_at_633_nm": 0.3, "colour_CIELAB": {"L*": 72, "a*": -1, "b*": 12, "C*": 12}, "sunlight_absorbed_by_an_opaque_piece_percent": 48, "daylight_through_a_10_nm_film_percent": 45, "width_of_hyperbolic_range_eV": 0.0, "absorption_of_a_small_sphere_in_water_um2_per_um3": {"400 to 700 nm": 29, "700 to 1350 nm": 11}, "mean_interband_ε2_from_800_to_2500_nm": 21}, "structure": {"cell": {"a": 5.32, "b": 7.594, "c": 16.227}, "sites": [["Sr", "4g", 0, 0.2616, 0], ["Sr", "8l", 0, 0.244, 0.3385], ["Au", "2b", 0, 0.5, 0.5], ["Au", "4i", 0, 0, 0.1659], ["Au", "4j", 0.5, 0, 0.3203], ["P", "2c", 0.5, 0.5, 0]], "relaxed_in": "r²SCAN", "starting_structure": "a guess, made by putting other elements into a known structure and scaling its cell"}, "ground_state": {"method": "r²SCAN", "program": "dft", "energy_above_hull_meV_per_atom": 67, "magnetic_order": "none"}, "notes_on_the_results": {"notes": ["The free electrons' plasma energy is 3.18 eV (3.1 along a, 3.7 along b and 2.6 along c). The plasmon is given for light polarised along b, where the crystal conducts best. That polarisation's ε₁ first rises through zero at 1.39 eV, but with an ε₂ of 8.5 that is too damped to count as a plasmon. The lowest zero that is sharp, or has little loss, is the plasmon at 9.76 eV.", "Up to 8 eV, the mean ε₂ of the transitions between bands has local peaks of 13 at 1.8 eV, 8.0 at 3.2 eV and 5.4 at 4.9 eV. For light polarised along b, the ε₂ of the transitions between bands is already over 1 at 0.3 eV, the lowest energy that is looked at, so no onset is given. A clear window, in which it stays under 1 just above the plasmon, is looked for only where the plasmon lies under 5 eV.", "At 633 nm, depending on the polarisation, it reflects 51% along a, 51% along b and 48% along c, a contrast of 2 points by the unrounded values.", "Between 0.5 and 5 eV, a small sphere of it in water absorbs with its most prominent peak at 2.63 eV, where its cross-section for each volume is 40 μm² per μm³ and ε is −0.99 + 4.5i for the polarisation that absorbs most. By 5 eV that cross-section has risen further, to 68. The sphere's plasmon needs ε₁ near −3.5 and a small ε₂.", "From 5.08 eV to 5.92 eV, ε₁ is negative for one polarisation and positive for another, and that is the widest of several such stretches. But to count as hyperbolic it has to be larger in size than ε₂ in both, and no such range is 0.05 eV wide. Within that stretch it comes nearest at 5.51 eV, where ε is −0.08 + 3.8i along a, 0.21 + 3.7i along b and −0.25 + 4.3i along c."]}, "run_times": {"this_property": ["r²SCAN single point with independent-particle optics (12 atoms, 192 k-points, 96-point k-mesh for the optics, 202 bands, k·p interpolation between the k-points): 2.1 min on 4 vCPUs (AMD EPYC)."]}}